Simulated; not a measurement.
{"formula": "K2NaH2IO6·4H2O", "space_group": "P-1", "property": "band gap", "method": {"name": "HSE06, without phonons or spin–orbit coupling, but for the values that name the coupling", "program": "dft"}, "notes": ["The change that spin–orbit coupling makes to the gap is from HSE06 made self-consistent with it."], "values": {"band_gap_eV": 4.76, "gap_type": "direct", "valence_top_at": "Γ", "conduction_bottom_at": "Γ", "least_direct_gap_eV": 4.76, "band_gap_with_spin_orbit_eV": 4.76, "least_direct_gap_with_spin_orbit_eV": 4.76}, "structure": {"cell": {"a": 6.637, "b": 7.274, "c": 10.571, "alpha": 97.63, "beta": 107.85, "gamma": 93.65}, "sites": [["K", "2i", 0.0605, 0.3123, 0.1479], ["K", "2i", 0.122, 0.3521, 0.6257], ["Na", "2i", 0.2743, 0.805, 0.2335], ["H", "2i", 0.0754, 0.097, 0.3815], ["H", "2i", 0.1639, 0.1535, 0.8649], ["H", "2i", 0.1885, 0.3655, 0.9313], ["H", "2i", 0.3149, 0.1148, 0.389], ["H", "2i", 0.3089, 0.0234, 0.572], ["H", "2i", 0.3553, 0.6217, -0.0111], ["H", "2i", 0.3627, 0.6459, 0.4705], ["H", "2i", 0.3464, 0.0181, 0.0405], ["H", "2i", 0.3823, 0.4743, 0.3707], ["H", "2i", 0.4295, 0.5079, 0.1095], ["I", "2i", 0.367, 0.8279, 0.7518], ["O", "2i", 0.0879, 0.2677, 0.867], ["O", "2i", 0.1014, 0.7428, 0.633], ["O", "2i", 0.2026, 0.0271, 0.4006], ["O", "2i", 0.262, 0.9561, 0.8761], ["O", "2i", 0.3011, 0.5828, 0.3759], ["O", "2i", 0.3118, 0.5785, 0.0629], ["O", "2i", 0.344, 0.0635, 0.1334], ["O", "2i", 0.3672, 0.0594, 0.6713], ["O", "2i", 0.3824, 0.6184, 0.8344], ["O", "2i", 0.5082, 0.7292, 0.6349]], "relaxed_in": "r²SCAN+rVV10", "starting_structure": "a measured one from the Crystallography Open Database"}, "ground_state": {"method": "r²SCAN+rVV10", "program": "dft", "energy_above_hull_meV_per_atom": 0, "band_gap_eV": 3.51, "band_gap_with_spin_orbit_eV": 3.52, "magnetic_order": "none"}, "notes_on_the_results": {"on_the_method": {"known_error": "In our tests on crystals other than halides to which it gave 4 to 6 eV, HSE06 missed 14 measured band gaps by 0.4 eV on average, nearly always too narrow, and 28 edges of absorption by as much, either way."}}, "run_times": {"this_property": ["HSE06 single point with band energies (48 atoms, 12 k-points, bands at 6 k-points): 43 s on 16 vCPUs (AMD EPYC).", "HSE06 single point (48 atoms, 12 k-points): 22 s on 16 vCPUs (AMD EPYC).", "HSE06+SOC single point (48 atoms, 12 k-points): 1.7 min on 32 vCPUs (AMD EPYC).", "Together these used 72 vCPU-minutes."]}}